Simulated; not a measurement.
{"title": "First ligand exchange, on α-cristobalite SiO₂(101) with 4.9 single silanols per nm²: SiMe₃(NHSiMe₃) binds at O–H and loses NHSiMe₃ as SiMe₃(NH₂), helped by one H₂O from the gas, which passes the proton on", "sort": "first ligand exchange", "process": "Steps of this sort occur in a precursor's half-cycle of atomic layer deposition. These molecules and this surface are one of many combinations that were calculated for comparison, and need not be a working process.", "equation": "O–H* + SiMe₃(NHSiMe₃) + H₂O → O–SiMe₃* + SiMe₃(NH₂) + H₂O", "notation": "A star marks what is bound to the surface. Me is methyl, NHSiMe₃ is trimethylsilylamido and NH₂ is amido. Energies from the gas include the helping molecule's own adsorption.", "surface": "α-cristobalite SiO₂(101) with 4.9 single silanols per nm²", "molecules": ["SiMe₃(NHSiMe₃), hexamethyldisilazane (HMDS)", "H₂O, water", "SiMe₃(NH₂), aminotrimethylsilane"], "series": [{"series": "on α-cristobalite SiO₂(101) with 4.9 single silanols per nm²: SiMe₃L binds at O–H and loses L as HL, helped by one H₂O from the gas, which passes the proton on", "what_changes": "the ligand L", "here": "NHSiMe₃"}, {"series": "on α-cristobalite SiO₂(101) with 4.9 single silanols per nm²: SiMe₃(NHSiMe₃) binds at O–H and loses NHSiMe₃ as SiMe₃(NH₂), with or without a helper, whose own adsorption counts in energies from the gas", "what_changes": "the helping molecule", "here": "one H₂O from the gas, which passes the proton on"}], "method": {"slab": "The slab was cut from the bulk crystal, with two sheets of tetrahedra. Its lowest layers are held at the bulk's places, and their cut bonds are capped with H. Its top was annealed with the learned potential PET-MAD-S 1.6, and r²SCAN+rVV10 then chose among several forms. The cell has r²SCAN+rVV10's own lattice constants. For this record DFT relaxed all but the 40 held atoms of the slab's 112 (Si₃₂H₁₆O₆₄), in a periodic cell of 12.86 by 12.86 Å at 99° (1.63 nm²) that is 27.5 Å high. Any DFT that went into making the slab beforehand, as for its lattice constants, was done in our DFT code, another plane-wave PAW code.", "dft": "Plane-wave PAW DFT in VASP 6.6.1, with a cutoff of 500 eV, the Γ point alone, Gaussian smearing of 0.01 eV and a dipole correction. Each gas is one molecule in a box, at the same cutoff. The PAW datasets are VASP's C_GW_new, H_GW, N_GW_new, O_GW_new and Si, whose projectors are applied in real space on slabs. Structures were converged on r²SCAN+rVV10's own forces, to 0.03 eV/Å unless a doubt says otherwise, by our optimiser, in which a learned potential only chooses the next point. Each energy is then a single point from a fresh start, with its total moment held at a whole number. Where a closed shell on a slab had orbitals that polarise easily, or a narrow gap, a start with opposed moments was tried too, and a triplet if that won, if the gap was narrow or, in r²SCAN+rVV10, if one atom had filled and empty levels close together. A molecule with a small gap was tried at other total moments. Other methods began from r²SCAN+rVV10's moments, and on a slab kept an open shell's total. The lowest state is given, and that search can miss a lower one. The values in HSE06-D3(BJ), rev-vdW-DF2 and RPBE are such single points on r²SCAN+rVV10's structures, and not those methods' own minima or saddles. RPBE has no dispersion term, so can put a state that dispersion binds, as it does a large adsorbed molecule, far too high. Short launches in RPBE start each run, seed its spins, and print the charges of r²SCAN+rVV10's orbitals, which they then hold still. Their energies and forces, of which VASP can warn, aren't used.", "search": "Paths were searched with the potential PET-MAD (PET-MAD-S 1.6, learned from r²SCAN without spin), with D3(BJ) added. From 2 choices of reacting atoms it relaxed 224 poses with the bonds half made, tried to climb from 36 of them to saddles, and drove the bonds from 20 other starts, and found 6 paths, repeats included. A second learned potential made 154 further searches for saddles and relaxed 200 poses of the adsorbed gas. 5 of the lowest paths were then tried in DFT. The record gives one that runs downhill from the gas if there is one, and otherwise the lowest, preferring those without side reactions. Each saddle has a negative curvature in DFT, and was followed down on both sides. A lower path, or another reaction altogether, may exist. Any barrier between the gas and the path's start wasn't searched for in DFT.", "clusters": "A value “on a cluster” is the slab's in HSE06-D3(BJ), plus the named method's less HSE06-D3(BJ)'s on C6H25NO2Si3, which is cut from each structure around the reacting atoms, with H on its 3 cut bonds. A gas is its own cluster. Those runs are PySCF's, all-electron and scalar-relativistic (X2C), with density fitting and no counterpoise correction. The functionals are in x2c-TZVPPall with added diffuse functions, and the VV10 and rVV10 terms are evaluated on densities that were converged without them. Whatever the cluster leaves out, such as most of a molecule's binding by dispersion, stays the hybrid's. As a test of the cut, the change from r²SCAN+rVV10 to HSE06-D3(BJ) in the reaction energy differs by 0.10 eV between cluster and slab, or 14% of that value. In six other cases, ωB97M-V's values on a cluster lay a mean 0.07 eV (6%) from its values on the whole slab in our DFT code, mostly binding more, and 0.19 eV (25%) for one adsorption."}, "known_errors": ["This sort of step missed our check against measurements. Against 4 measured apparent activation energies, of silanes with silica's OH and of water with Al–CH₃, with zero-point terms added, r²SCAN+rVV10 was off by 0.27 eV on average (31% of their mean size), and too low in 2. On the same structures the error was 0.26 eV (30%) in HSE06-D3(BJ), 0.28 eV (33%) in rev-vdW-DF2, 0.48 eV (56%) in RPBE. Of 5 differences over 0.3 eV between those cases, r²SCAN+rVV10 had the right sign in 3, and was off by 0.45 eV (55%) on average. One reference was measured in supercritical CO₂, and one is our slope through two measured rates. No barrier of a metal precursor, or on a nitride, was checked. As a rough test of energies, one molecule's ligand exchanges in r²SCAN+rVV10 released this share of a whole cycle's measured heat, which includes the film's condensation: 72% for Al₂O₃. These checks, and any counts of repeated searches, are from calculations in our DFT code, another code. On our DFT code's structures for 81 cases, VASP's barriers and energies differed from that code's by a mean 0.016 eV in r²SCAN+rVV10 (1.4% of their mean size), by 0.009 eV or less in HSE06-D3(BJ) and RPBE (under 1%), and by 0.031 eV in rev-vdW-DF2 (3%). In the 38 quickest of 64 cases that were repeated whole, r²SCAN+rVV10's values differed by a median 0.013 eV (1%). But three of those searches ended with another path or site, and had values up to fourfold, or 1.5 eV, apart.", "In 97 random steps of this kind, searched with one potential, a second search with twice the tries found a path more than 0.1 eV lower, or one with no barrier, in 16, where barriers averaged 0.9 eV. Three slower ones hadn't ended, and neither search can find a mechanism that wasn't among its routes.", "In our DFT code, a finer k-mesh moved barriers and reaction energies by under 0.01 eV on average (under 1%), and by 0.17 eV at most.", "Energies are electronic ones, extrapolated to no smearing, with no zero-point, thermal or entropy terms and no spin–orbit coupling. They hold for this slab and coverage, and the slab's size wasn't varied for this case."], "doubts": ["Some of these results are doubtful; see the notes after them."], "reacting_bonds": {"site_and_mechanism": "at an OH bonded to one Si, with that group's own hydrogen, with H₂O passing the proton on", "bonds_to_form": ["H109–O141", "H142–N130", "Si113–O105"], "bonds_to_break": ["O141–H142", "O105–H109"], "bonds_free_to_break_or_stay": ["Si113–N130"]}, "outcome": "Three saddles were found on the path. The path's largest rise is from the path's end to the products apart.", "values": [{"quantity": "barrier", "definition": "The energy of saddle 3 less that of the adsorbed complex. It's the path's largest rise from a minimum to a later saddle. The path itself starts 0.17 eV above the latter, and no barrier between those two was calculated.", "eV": null}, {"quantity": "saddle's energy from the gas", "definition": "The energy of saddle 3 less that of the reactants apart. It's negative where the saddle lies below the gas's level.", "eV": null}, {"quantity": "reverse barrier", "definition": "The energy of saddle 3 less that of the path's end. It's the largest such rise on the way back from the path's end.", "eV": null}, {"quantity": "largest rise", "definition": "Each method's own largest rise from one state to a later one, between the reactants and the products, among the states that it calculated. In r²SCAN+rVV10 it's from the path's end to the products apart.", "eV": null}, {"quantity": "adsorption energy", "definition": "The energy of the adsorbed complex less that of the reactants apart. It's negative where the gas binds, before it reacts. Only places near the reacting sites were searched.", "eV": {"r²SCAN+rVV10": -1.61, "HSE06-D3(BJ)": -1.62, "rev-vdW-DF2": -1.49, "RPBE": -0.07}}, {"quantity": "reaction energy", "definition": "The energy of the products apart less that of the reactants apart. It's negative where the step releases energy. The surface after was relaxed from this path's end, and may not be in its lowest form.", "eV": {"r²SCAN+rVV10": -0.75, "HSE06-D3(BJ)": -0.79, "rev-vdW-DF2": -0.71, "RPBE": -0.53, "ωB97M-V on a cluster": -0.83}, "agreement": "The slab's 3 methods with dispersion agree on the sign, and span 0.08 eV, or 11% of r²SCAN+rVV10's value. RPBE, without dispersion, has the same sign as r²SCAN+rVV10."}, {"quantity": "reaction energy to the lowest product found", "definition": "The same equation's energy, to the lowest product of a separate search over sites and conformers, which a learned potential proposed and DFT relaxed. No path to that product was calculated. This case's series take this value. Its route or site, before it relaxed: at an OH bonded to one Si, with that group's own hydrogen, with H₂O passing the proton on. In it O98 is bonded to Si74 and Si113; Si113 is bonded to O98, C118, C114 and C122. It's the lower of the two in r²SCAN+rVV10, but in RPBE the product of the plain reaction energy lies lower.", "eV": {"r²SCAN+rVV10": -0.83, "HSE06-D3(BJ)": -0.88, "rev-vdW-DF2": -0.78, "RPBE": -0.5}, "agreement": "The slab's 3 methods with dispersion agree on the sign, and span 0.10 eV, or 12% of r²SCAN+rVV10's value. RPBE, without dispersion, has the same sign as r²SCAN+rVV10."}, {"quantity": "reaction energy before anything leaves", "definition": "The energy of the path's end less that of the reactants apart.", "eV": {"r²SCAN+rVV10": -2.35, "HSE06-D3(BJ)": -2.39, "rev-vdW-DF2": -2.22, "RPBE": -0.82, "ωB97M-V on a cluster": -2.4}, "agreement": "The slab's 3 methods with dispersion agree on the sign, and span 0.17 eV, or 7% of r²SCAN+rVV10's value. RPBE, without dispersion, has the same sign as r²SCAN+rVV10."}, {"quantity": "desorption energy of what leaves", "definition": "The energy of the products apart less that of the path's end. It includes the surface's relaxation afterwards, and no barrier to it was searched for.", "eV": {"HSE06-D3(BJ)": 1.59, "rev-vdW-DF2": 1.5, "RPBE": 0.29, "ωB97M-V on a cluster": 1.58}}], "notes": ["No rate is given, since the barrier or the vibrations that were calculated don't support one.", "HSE06-D3(BJ)'s exact exchange is on VASP's coarser grid (PRECFOCK = Fast). "], "states": {"about": "All of these are r²SCAN+rVV10's, unless a key names another method. An atom's number is its place in the cell, and a bonded neighbour is any atom within about 1.3 times the sum of the covalent radii, which at a saddle can be a mere contact. Energies count from the surface before the step, with any arriving gas far away. An imaginary wavenumber is from DFT's curvature along a direction that the optimiser's model gave, so its size is roughly a lower limit. Stiff vibrations are the harmonic ones above 1300 cm⁻¹, of the atoms around the reacting bonds alone. A slab's gap and edges are those of the whole thin slab at its k-points, surface states and underside included, so they aren't the material's own. Where a molecule has no bound empty level, its LUMO is a state of its box. The dipole is the whole cell's, and is positive where its positive end is on top. Bader's charges are from VASP's smooth valence density, in basins that critic2 found, and in tests lay up to 0.23 e from those of our DFT code (about 6% of Si's, and 10% of H's). ", "in_order": [{"state": "the surface before the step", "is": "a minimum", "lengths_Å": {"O105–H109": 0.96}, "stiff_vibrations_per_cm": [3773], "bonded_neighbours_Å": {"O105": "H109 0.96, Si81 1.63", "H109": "O105 0.96"}, "bader_charges_e": {"O105": -1.49, "H109": 0.69}, "gap_eV": {"r²SCAN+rVV10": 6.71, "HSE06-D3(BJ)": 7.75}, "band_edges_from_the_vacuum_eV": {"r²SCAN+rVV10": {"highest_filled": -8.31}, "HSE06-D3(BJ)": {"highest_filled": -9.2, "lowest_empty": -1.44}}, "dipole_e_Å": -0.1}, {"state": "the first arriving gas", "is": "a molecule of Si₂C₆H₁₉N", "lengths_Å": {"Si113–N130": 1.73}, "stiff_vibrations_per_cm": [3549], "bonded_neighbours_Å": {"Si113": "N130 1.73, C118 1.87, C122 1.87, C114 1.87", "N130": "H140 1.01, Si127 1.73, Si113 1.73"}, "bader_charges_e": {"Si113": 2.87, "N130": -2.0}, "homo_lumo_gap_eV": {"r²SCAN+rVV10": 5.45, "HSE06-D3(BJ)": 5.77}}, {"state": "the second arriving gas", "is": "a molecule of H₂O", "lengths_Å": {"O141–H142": 0.96}, "stiff_vibrations_per_cm": [1629, 3778, 3882], "bonded_neighbours_Å": {"O141": "H142 0.96, H143 0.96", "H142": "O141 0.96"}, "bader_charges_e": {"O141": -1.25, "H142": 0.62}, "homo_lumo_gap_eV": {"r²SCAN+rVV10": 7.19, "HSE06-D3(BJ)": 7.95}}, {"state": "the adsorbed complex", "is": "a minimum off the path, the lowest that was found with the gas whole, which may lie at another site", "energy_eV": -1.61, "lengths_Å": {"H142–N130": 4.22, "O141–H142": 0.96, "Si113–N130": 1.76, "N130–H110": 1.72, "H143–O97": 1.72}, "stiff_vibrations_per_cm": [1634, 3341, 3431, 3493, 3822], "bonded_neighbours_Å": {"O97": "H101 0.97, Si73 1.65", "H110": "O106 1.01", "Si113": "N130 1.76, C122 1.86, C118 1.87, C114 1.88", "N130": "H140 1.02, Si113 1.76, Si127 1.77", "O141": "H142 0.96, H143 0.99", "H142": "O141 0.96", "H143": "O141 0.99"}, "bader_charges_e": {"O97": -1.49, "H110": 0.66, "Si113": 2.85, "N130": -1.93, "O141": -1.33, "H142": 0.67, "sum over the atoms from the gas": 0.11}, "gap_eV": {"r²SCAN+rVV10": 5.13, "HSE06-D3(BJ)": 5.84}, "dipole_e_Å": 0.41}, {"state": "the path's start", "is": "a minimum", "energy_eV": -1.43, "lengths_Å": {"H109–O141": 1.7, "H142–N130": 1.82, "Si113–O105": 3.84, "O141–H142": 1.0, "O105–H109": 0.99, "Si113–N130": 1.77}}, {"state": "saddle 1", "is": "a saddle", "energy_eV": -1.03, "lengths_Å": {"H109–O141": 1.2, "H142–N130": 1.11, "Si113–O105": 3.6, "O141–H142": 1.49, "O105–H109": 1.21, "Si113–N130": 1.84}, "angles_deg": {"H142–O141–H109": 83, "O105–H109–O141": 168, "O141–H142–N130": 175, "Si113–N130–H142": 107, "H109–O105–Si113": 74, "N130–Si113–O105": 59}, "imaginary_wavenumber_per_cm": 264, "stiff_vibrations_per_cm": [1420, 1552, 1641, 2096, 3417, 3715], "bonded_neighbours_Å": {"O105": "H109 1.21, Si81 1.59", "H109": "O141 1.20, O105 1.21", "Si113": "N130 1.84, C122 1.85, C118 1.85, C114 1.87", "N130": "H140 1.02, H142 1.11, Si127 1.84, Si113 1.84", "O141": "H143 0.97, H109 1.20", "H142": "N130 1.11"}, "bader_charges_e": {"O105": -1.52, "H109": 0.65, "Si113": 2.82, "N130": -1.8, "O141": -1.36, "H142": 0.57}, "gap_eV": {"r²SCAN+rVV10": 5.8, "HSE06-D3(BJ)": 6.43}, "dipole_e_Å": 1.11}, {"state": "intermediate 1", "is": "a minimum", "energy_eV": -1.04, "lengths_Å": {"H109–O141": 1.07, "H142–N130": 1.07, "Si113–O105": 3.61, "O141–H142": 1.64, "O105–H109": 1.4, "Si113–N130": 1.86}}, {"state": "saddle 2", "is": "a saddle", "energy_eV": -0.79, "lengths_Å": {"H109–O141": 1.0, "H142–N130": 1.04, "Si113–O105": 2.12, "O141–H142": 1.81, "Si113–N130": 1.92}, "angles_deg": {"H142–O141–H109": 77, "O105–H109–O141": 156, "O141–H142–N130": 157, "Si113–N130–H142": 104, "H109–O105–Si113": 97, "N130–Si113–O105": 77}, "stiff_vibrations_per_cm": [1579, 1631, 3031, 3143, 3472, 3577], "bonded_neighbours_Å": {"O105": "Si81 1.60, Si113 2.12", "H109": "O141 1.00", "Si113": "C118 1.88, C122 1.88, C114 1.93, N130 1.92, O105 2.12", "N130": "H140 1.02, H142 1.04, Si127 1.83, Si113 1.92", "O141": "H143 0.97, H109 1.00", "H142": "N130 1.04"}, "bader_charges_e": {"O105": -1.58, "H109": 0.67, "Si113": 2.84, "N130": -1.74, "O141": -1.34, "H142": 0.53}, "gap_eV": {"r²SCAN+rVV10": 5.15, "HSE06-D3(BJ)": 5.7}, "dipole_e_Å": 0.77}, {"state": "intermediate 2", "is": "a minimum", "energy_eV": -0.8, "lengths_Å": {"H109–O141": 1.0, "H142–N130": 1.04, "Si113–O105": 2.02, "O141–H142": 1.83, "O105–H109": 1.7, "Si113–N130": 1.93}}, {"state": "saddle 3", "is": "a saddle", "lengths_Å": {"H109–O141": 0.97, "H142–N130": 1.02, "Si113–O105": 1.78, "O141–H142": 1.89, "O105–H109": 1.99, "Si113–N130": 2.33}, "angles_deg": {"H142–O141–H109": 81, "O105–H109–O141": 148, "O141–H142–N130": 154, "Si113–N130–H142": 106, "H109–O105–Si113": 102, "N130–Si113–O105": 77}, "stiff_vibrations_per_cm": [1589, 1624, 3377, 3493, 3529, 3592], "bonded_neighbours_Å": {"O105": "Si81 1.62, Si113 1.78", "H109": "O141 0.97", "Si113": "O105 1.78, C118 1.87, C122 1.91, C114 1.92, N130 2.33", "N130": "H140 1.01, H142 1.02, Si127 1.77, Si113 2.33", "O141": "H109 0.97, H143 0.98", "H142": "N130 1.02"}, "bader_charges_e": {"O105": -1.62, "H109": 0.66, "Si113": 2.85, "O141": -1.32, "H142": 0.5}, "gap_eV": {"r²SCAN+rVV10": 4.96, "HSE06-D3(BJ)": 5.61}, "dipole_e_Å": 0.5}, {"state": "the path's end", "is": "a minimum", "energy_eV": -2.35, "lengths_Å": {"H109–O141": 0.97, "H142–N130": 1.02, "Si113–O105": 1.69, "O141–H142": 3.73, "O105–H109": 1.92, "Si113–N130": 4.47}, "stiff_vibrations_per_cm": [1577, 1632, 3456, 3533, 3562, 3626], "bonded_neighbours_Å": {"O105": "Si81 1.62, Si113 1.69", "H109": "O141 0.97", "Si113": "O105 1.69, C122 1.86, C114 1.86, C118 1.86", "N130": "H140 1.02, H142 1.02, Si127 1.76", "O141": "H109 0.97, H143 0.97", "H142": "N130 1.02"}, "bader_charges_e": {"O105": -1.63, "H109": 0.66, "Si113": 2.89, "N130": -1.63, "O141": -1.34, "H142": 0.47}, "gap_eV": {"r²SCAN+rVV10": 5.43, "HSE06-D3(BJ)": 6.24}, "dipole_e_Å": 0.33}, {"state": "the surface after the step", "is": "a minimum", "bonded_neighbours_Å": {"O105": "Si81 1.61, Si113 1.67"}, "bader_charges_e": {"O105": -1.64, "Si113": 2.9}, "gap_eV": {"r²SCAN+rVV10": 5.93, "HSE06-D3(BJ)": 6.77}, "band_edges_from_the_vacuum_eV": {"r²SCAN+rVV10": {"highest_filled": -7.3, "lowest_empty": -1.37}, "HSE06-D3(BJ)": {"highest_filled": -7.98, "lowest_empty": -1.22}}, "dipole_e_Å": 0.11}, {"state": "the first leaving gas", "is": "a molecule of SiC₃H₁₁N", "lengths_Å": {"H142–N130": 1.01}, "stiff_vibrations_per_cm": [1576, 3532, 3619], "bonded_neighbours_Å": {"N130": "H140 1.01, H142 1.01, Si127 1.73", "H142": "N130 1.01"}, "bader_charges_e": {"N130": -1.63, "H142": 0.42}, "homo_lumo_gap_eV": {"r²SCAN+rVV10": 5.6, "HSE06-D3(BJ)": 6.0}}, {"state": "the second leaving gas", "is": "a molecule of H₂O", "lengths_Å": {"H109–O141": 0.96}, "stiff_vibrations_per_cm": [1636, 3779, 3882], "bonded_neighbours_Å": {"H109": "O141 0.96", "O141": "H143 0.96, H109 0.96"}, "bader_charges_e": {"H109": 0.63, "O141": -1.24}, "homo_lumo_gap_eV": {"r²SCAN+rVV10": 7.2, "HSE06-D3(BJ)": 7.96}}]}, "structures": {"about": "Positions in Å of the reacting groups and the atoms that hold them, with the vacuum along +z. The slab is periodic in its plane, so two bonded atoms may be printed a cell apart. The minima and saddles are r²SCAN+rVV10's."}, "notes_on_the_results": {"doubts": ["Another proposed path, which might be lower, came to nothing in DFT. It reacted in another way first."]}, "run_times": ["search for the step's paths with the learned potential PET-MAD and D3(BJ) (143 atoms): 8,288 s on 16 vCPUs (AMD EPYC).", "first guesses at the step's saddles with the learned potential PET-MAD and D3(BJ) (143 atoms): 552 s on 16 vCPUs (AMD EPYC).", "searches for saddles and their ends with a learned potential, and not DFT, 3 runs (143 atoms): 42 to 548 s each on one shared H100.", "relaxations with a learned potential, and not DFT, 2 runs (124 to 143 atoms): 37 to 46 s each on one shared H100.", "checks of the proposed structures with the learned potential PET-MAD and D3(BJ), 2 runs (143 atoms): 90 to 656 s each on 8 vCPUs (AMD EPYC).", "search for the lowest product with the learned potential PET-MAD and D3(BJ) (143 atoms): 599 s on 16 vCPUs (Intel Xeon).", "single points of a molecule or a capped cluster in HSE06-D3(BJ), ωB97M-V, r²SCAN+rVV10, in a triple-zeta basis, in PySCF, 6 runs (3 to 28 atoms): 8 to 266 s each on 8 vCPUs (AMD EPYC).", "single points of a molecule or a capped cluster in HSE06-D3(BJ), ωB97M-V, r²SCAN+rVV10, in a triple-zeta basis, in PySCF, 5 runs (37 atoms): 217 to 362 s each on 16 vCPUs (AMD EPYC, Intel Xeon)."]}